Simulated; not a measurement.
{"title": "Self-diffusion of Ir in IrO₂, by Ir vacancies", "series": ["Guests in IrO₂, on the Ir site"], "method": "Plane-wave PAW DFT in our DFT code, in a neutral periodic cell of the ideal crystal, of fixed size, at 0 K, with no zero-point energy or spin–orbit coupling. The learned potential PET-MAD-S 1.6 proposed starting structures, and gives none of the values. r²SCAN relaxed them with quicker settings: a 2×2×2 k-mesh, a smearing of 0.2 eV, coarser grids, larger cores for a host's late metals, and plane waves that fade out around 390 eV. r²SCAN's energies are single points at those structures, on a 5×5×5 mesh (interpolated from a coarser one) with that cutoff at 570 eV and a search for lower electronic and magnetic states, and are extrapolated from a smearing of 0.1 eV to none. PBEsol, RPBE and optB86b-vdW gave single points on the coarse mesh, with spin only where r²SCAN has moments and with those structures stretched to each one's own lattice, and take r²SCAN's correction for the mesh.", "search": "The potential found 21 forms and tried 129 paths between them. r²SCAN then made 22 relaxations, screened the saddles that could matter by single points, and made 13 climbing-image elastic bands, from bent starts. No saddle's vibrations were calculated. The search allows one vacancy, within 5.7 Å of the guest, and at most one host atom on a wrong site, so it leaves out clusters of vacancies. This is diffusion through the perfect lattice, while in a real film grain boundaries are often much faster.", "definitions": "The guest is one marked atom of the host's. The migration barrier is the highest saddle of the lowest path found on which the guest can travel without end, over the defect's lowest form. The activation energy also has the cost of making the vacancy. A removed host atom goes to a reservoir at either of two limits. Each is where the host meets that pure element (face-centred cubic Ir; O₂ gas) or, if that comes first, where the other element's vacancies cost nothing. Each method has its own limits, which are named as in r²SCAN. These are outer bounds, which ignore antisites, the host's other compounds and any that the guest would form. A relaxation volume is by how much the defect would swell the crystal at a fixed shape (which the bulk modulus also assumes), and directions are on the conventional cell's three axes.", "known_errors": "Against measurements, the main method's activation energies with equilibrium vacancies, taken at a pure element's chemical potential or midway between the two and not at these records' narrower limits, were 51% off on average (2.25 eV, and at worst 101% too high, for Mo in MoSi₂) for 10 cases in TiC, ZrC, NbC, NiAl, MoSi₂, TiSi₂, CoSi₂ and TiN, and 9 were too high. That misses our mark for the values. The other functionals erred alike. The cell's size and the search's limits explain a part. The rest, which wasn't tested, is probably that real samples are off stoichiometry, and diffuse by clusters of defects or along boundaries. So diffusion in a real film may be many decades faster. The barrier wasn't checked apart from the other terms. In tests, a final mesh 1.6 times as dense moved 9 barriers by 0.01 eV on average (0.4% of their size, and 0.03 eV at most), and 21 vacancies' formation energies by 0.03 eV on average (1.4% of their size, and 0.13 eV at most). Cells of twice the size moved 14 barriers by 0.09 eV on average (3.0% of their size, and 0.39 eV at most), and 12 vacancies' formation energies by 0.07 eV on average (2.3% of their size, and 0.29 eV at most). VASP in our DFT code's place moved 7 barriers by 0.01 eV on average (0.3% of their size, and 0.02 eV at most), and 4 vacancies' formation energies by 0.01 eV on average (0.3% of their size, and 0.02 eV at most). The search can miss a lower path or form. Of 53 routes that a test searched again, twice as hard and with other potentials, 4 ended with a saddle or a resting form over 0.1 eV lower, and 2 with one that much higher, by up to 23% of the barrier. ", "doubts": ["Some of these results are doubtful; see the notes after them."], "host": {"name": "IrO₂", "structure": "rutile", "space_group": "P4_2/mnm (136)", "r²SCAN lattice constants, Å": [4.488, 4.488, 3.161], "r²SCAN bulk modulus, GPa": 305, "supercell": "144 sites, at least 12.69 Å from their images", "formation energy, eV per atom": {"r²SCAN": -0.95, "PBEsol": -0.88, "RPBE": -0.61, "optB86b-vdW": -0.95}, "r²SCAN mean Bader charges, e": {"Ir": 1.86, "O": -0.93}, "r²SCAN chemical potentials, in eV from the pure elements'": {"Ir-rich": {"Ir": 0.0, "O": -1.43}, "O-rich": {"Ir": -2.86, "O": 0.0}}}, "values": {"migration barrier, eV": {"r²SCAN": 4.9, "PBEsol": 4.66, "RPBE": 4.06, "optB86b-vdW": 4.52}, "vacancy's formation energy, eV": {"against pure Ir": {"r²SCAN": 3.88, "PBEsol": 2.99, "RPBE": 2.2, "optB86b-vdW": 3.08}, "Ir-rich": {"r²SCAN": 3.88, "PBEsol": 2.99, "RPBE": 2.2, "optB86b-vdW": 3.08}, "O-rich": {"r²SCAN": 1.02, "PBEsol": 0.34, "RPBE": 0.38, "optB86b-vdW": 0.24}}, "activation energy with equilibrium vacancies, eV": {"Ir-rich": {"r²SCAN": 8.78, "PBEsol": 7.65, "RPBE": 6.26, "optB86b-vdW": 7.6}, "O-rich": {"r²SCAN": 5.92, "PBEsol": 5.0, "RPBE": 4.44, "optB86b-vdW": 4.76}}, "directions": "That barrier is for travel in all three dimensions.", "agreement": "r²SCAN, PBEsol, RPBE and optB86b-vdW put the migration barrier from 4.06 to 4.90 eV, a spread of 17% of r²SCAN's value."}, "rates": {"about": "Each is log₁₀ of a rate in s⁻¹, as ν exp(−E/kT) with that functional's energy. ν is 4.7 THz, the frequency in a sine-shaped well of the limiting hop's r²SCAN height, length and mass. That leaves out the entropy and the number of equivalent hops, which can add two or more decades, and an error of 0.1 eV is 0.75 decades at 400 °C.", "one vacancy's passages over the highest saddle": {"100 °C": {"r²SCAN": -53.5, "PBEsol": -50.3, "RPBE": -42.2, "optB86b-vdW": -48.3}, "400 °C": {"r²SCAN": -24.0, "PBEsol": -22.2, "RPBE": -17.7, "optB86b-vdW": -21.1}, "800 °C": {"r²SCAN": -10.3, "PBEsol": -9.2, "RPBE": -6.4, "optB86b-vdW": -8.5}}}, "the lowest form, in r²SCAN": {"form": "The guest is on a site of Ir, 0.07 Å from its centre. Empty site: Ir (3.1 Å from the guest).", "guest's nearest atoms' distances, Å": {"O": [1.93, 1.93, 1.96, 1.96, 2.02, 2.02]}, "guest's Bader charge, e": 1.95, "guest's Bader volume, Å³": 11.8, "guest's moment, μB": 0.0, "relaxation volume, Å³": -3.7, "atoms around the guest (x y z from it, Å)": "O 0.88 -0.88 1.47; O -0.88 0.88 1.47; O -1.39 -1.39 -0.04; O 1.39 1.39 -0.04; O -0.86 0.86 -1.61; O 0.86 -0.86 -1.62; Ir 0.00 0.00 -3.21; O -1.39 3.11 -0.07; O 1.39 -3.11 -0.07; O -3.11 1.39 -0.07; O 3.11 -1.39 -0.07; Ir 2.20 -2.20 1.50; Ir -2.20 2.20 1.50"}, "the highest saddle, in r²SCAN": {"on a hop in which": "an atom of Ir moves 2.36 Å", "that atom's nearest atoms' distances, Å": {"O": [1.69, 1.89, 1.95]}, "guest's nearest atoms' distances, Å": {"O": [1.94, 1.96, 1.96, 1.98, 2.01, 2.02]}, "guest's Bader charge, e": 1.88, "guest's Bader volume, Å³": 12.1, "guest's moment, μB": -0.02, "relaxation volume, Å³": 4.0, "atoms around the guest (x y z from it, Å)": "O -0.80 0.87 1.54; O -1.38 -1.39 -0.02; O 1.37 1.41 -0.01; O 0.87 -0.87 1.55; O -0.89 0.82 -1.61; O 0.86 -0.87 -1.61; Ir 0.01 0.01 3.10; Ir 0.00 -0.01 -3.19; O 3.10 -1.39 -0.02; O 1.38 -3.11 -0.02; O -3.18 1.29 -0.14"}, "path": {"about": "Energies here are r²SCAN's with the quicker settings, over form A, which is the lowest with the final ones. These hops can be repeated without end, and each round advances the guest by 3.16 Å along [0 0 1] on average.", "forms": {"A": {"energy, eV": 0.0, "form": "The guest is on a site of Ir, 0.07 Å from its centre. Empty site: Ir (3.1 Å from the guest)."}, "B": {"energy, eV": 2.31, "form": "The guest is on a site of Ir, 0.04 Å from its centre. Empty or shared sites: Ir (3.2 Å from the guest), Ir (3.6 Å from the guest). An atom of Ir (3.3 Å from the guest) lies off the sites, 1.84 Å from an atom of O."}, "C": {"energy, eV": 0.0, "form": "The guest is on a site of Ir, 0.03 Å from its centre. Empty site: Ir (3.5 Å from the guest)."}, "D": {"energy, eV": 2.31, "form": "The guest is on a site of Ir, 0.04 Å from its centre. Empty or shared sites: Ir (3.5 Å from the guest), Ir (4.5 Å from the guest). An atom of Ir (3.7 Å from the guest) lies off the sites, 1.84 Å from an atom of O."}, "E": {"energy, eV": 0.0, "form": "The guest is on a site of Ir, 0.0 Å from its centre. Empty site: Ir (4.5 Å from the guest)."}}, "hops": [{"from": "A", "to": "B", "in which": "an atom of Ir moves 2.37 Å", "top, eV": 4.9}, {"from": "B", "to": "C", "in which": "an atom of Ir moves 1.28 Å", "top, eV": null, "note": "Its top wasn't converged in DFT, but was judged to lie below the highest."}, {"from": "C", "to": "D", "in which": "an atom of Ir moves 2.36 Å", "top, eV": 4.9}, {"from": "D", "to": "E", "in which": "an atom of Ir moves 1.27 Å", "top, eV": null, "note": "Its top wasn't converged in DFT, but was judged to lie below the highest."}, {"from": "E", "to": "D", "in which": "an atom of Ir moves 1.27 Å", "top, eV": null, "note": "Its top wasn't converged in DFT, but was judged to lie below the highest."}, {"from": "D", "to": "C", "in which": "an atom of Ir moves 2.36 Å", "top, eV": 4.9}, {"from": "C", "to": "B", "in which": "an atom of Ir moves 1.28 Å", "top, eV": null, "note": "Its top wasn't converged in DFT, but was judged to lie below the highest."}, {"from": "B", "to": "A", "in which": "an atom of Ir moves 2.37 Å", "top, eV": 4.9}, {"from": "A", "to": "A", "in which": "the guest moves 3.01 Å", "top, eV": null, "note": "Its top wasn't converged in DFT, but was judged to lie below the highest."}]}, "notes_on_the_results": {"doubts": ["The search stopped with hops still untried that might give a lower path.", "Another hop of the path wasn't converged in r²SCAN, and its estimate is near enough to the highest that the barrier may be too low."]}, "run_times": ["r²SCAN relaxation of the perfect supercell, in our DFT code (144 atoms): 59 s on 16 vCPUs (AMD EPYC).", "r²SCAN single points at the full cutoff, on the fine mesh with a search for lower electronic states, and on the coarse mesh, in our DFT code, 7 runs (143 to 144 atoms): 539 to 2,736 s each on 32 vCPUs (AMD EPYC, Intel Xeon).", "single points in PBEsol, RPBE, optB86b-vdW, in our DFT code, 3 runs (143 to 144 atoms): 159 to 8,927 s each on 8 vCPUs (AMD EPYC).", "relaxations of a reference crystal or molecule in each functional, in our DFT code, 6 runs (1 to 6 atoms): 8 to 46 s each on 8 vCPUs (AMD EPYC).", "a search for forms and paths with the learned potential PET-MAD-S 1.6, which only proposes structures (143 atoms): 3,646 s on 8 vCPUs (AMD EPYC).", "a stretch of the search for the lowest path, which is many r²SCAN relaxations and elastic bands, in our DFT code, 12 runs (143 atoms): 3 to 6,195 s each on 16 vCPUs (AMD EPYC).", "a search for single sites' forms with the learned potential PET-MAD-S 1.6, which only proposes structures (143 atoms): 1,328 s on 4 vCPUs (AMD EPYC).", "r²SCAN relaxations of one site, in our DFT code (143 atoms): 71 s on 8 vCPUs (AMD EPYC)."]}